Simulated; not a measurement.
{"formula": "Mg4MnN4", "space_group": "P-1", "property": "electric field gradients and quadrupole couplings", "method": {"name": "r²SCAN", "program": "dft", "known_error": "In our tests on 74 crystals, none a known magnet or with a U, 83 quadrupole couplings lay typically 10% from the measured ones, but small ones can be far off, and in four salts with nearly degenerate d orbitals Fe's Mössbauer splittings were mostly 1.6 to 3 times too large."}, "notes": ["The gradients are for atoms at rest. Vzz is the tensor's principal value of largest size. A coupling is the size of eQVzz/h, for the isotope's tabulated quadrupole moment Q (Stone, IAEA, INDC(NDS)-0833, 2021). A site's number counts its element's sites in the structure's order.", "The gradients are those of the magnetic state, whose order, uneven filling of the orbitals or slight distortion can give a site a gradient or an asymmetry that the structure's symmetry forbids. Where it makes a site's atoms differ, the largest is given. An NQR line leaves out the hyperfine field of that order, which would split it.", "The remaining notes are on the crystal's structure and ground state.", "r²SCAN can choose the wrong magnetic order, or give one to a crystal that really has none."], "caution": "Some of these results are doubtful; see the notes after them.", "structure": {"cell": {"a": 5.278, "b": 5.355, "c": 8.112, "alpha": 73.09, "beta": 83.66, "gamma": 69.48}, "sites": [["Mg", "2i", 0.2159, 0.3405, 0.294], ["Mg", "2i", 0.2424, 0.5558, 0.9199], ["Mg", "2i", 0.2402, 0.9784, 0.0847], ["Mg", "2i", 0.2529, 0.752, 0.4947], ["Mn", "2i", 0.233, 0.1047, 0.7287], ["N", "2i", 0.0149, 0.2997, 0.879], ["N", "2i", 0.016, 0.9106, 0.6983], ["N", "2i", 0.3243, 0.327, 0.5333], ["N", "2i", 0.4906, 0.8051, 0.8892]], "relaxed_in": "r²SCAN", "starting_structure": "a calculated one from the Materials Project"}, "values": {"sites": {"Mg1": {"Vzz_1e21_V_per_m2": -1.91, "asymmetry": 0.36, "isotope": "25Mg", "quadrupole_coupling_size_MHz": 9.18, "highest_NQR_line_MHz": 2.69}, "Mg2": {"Vzz_1e21_V_per_m2": 2.03, "asymmetry": 0.7, "isotope": "25Mg", "quadrupole_coupling_size_MHz": 9.77, "highest_NQR_line_MHz": 2.72}, "Mg3": {"Vzz_1e21_V_per_m2": 1.64, "asymmetry": 0.51, "isotope": "25Mg", "quadrupole_coupling_size_MHz": 7.88, "highest_NQR_line_MHz": 2.26}, "Mg4": {"Vzz_1e21_V_per_m2": -1.9, "asymmetry": 0.56, "isotope": "25Mg", "quadrupole_coupling_size_MHz": 9.17, "highest_NQR_line_MHz": 2.61}, "Mn": {"Vzz_1e21_V_per_m2": -8.79, "asymmetry": 0.62, "Vzz_axis": "towards a neighbouring N", "isotope": "55Mn", "quadrupole_coupling_size_MHz": 70.2, "highest_NQR_line_MHz": 19.8}, "N1": {"Vzz_1e21_V_per_m2": 3.3, "asymmetry": 0.84, "isotope": "14N", "quadrupole_coupling_size_MHz": 1.63, "highest_NQR_line_MHz": 1.57}, "N2": {"Vzz_1e21_V_per_m2": 2.82, "asymmetry": 0.82, "isotope": "14N", "quadrupole_coupling_size_MHz": 1.4, "highest_NQR_line_MHz": 1.33}, "N3": {"Vzz_1e21_V_per_m2": -1.91, "asymmetry": 0.22, "isotope": "14N", "quadrupole_coupling_size_MHz": 0.942, "highest_NQR_line_MHz": 0.759}, "N4": {"Vzz_1e21_V_per_m2": 1.59, "asymmetry": 0.48, "isotope": "14N", "quadrupole_coupling_size_MHz": 0.786, "highest_NQR_line_MHz": 0.685}}}, "ground_state": {"method": "r²SCAN", "program": "dft", "energy_above_hull_meV_per_atom": 126, "magnetic_order": "antiferromagnetic"}, "notes_on_the_results": {"notes": ["By Löwdin's projections, Mn's d orbitals hold 5.34 electrons, and dxy + dx²−y² − (dxz + dyz)/2 − dz² is −0.02, with z along the axis of Vzz. These counts move charge from anions to cations, so they compare only between sites with like neighbours, and to about 0.03 electron. A positive imbalance makes Vzz more positive, but uneven p orbitals, which aren't counted, often outweigh it.", "Where the asymmetry is near 1, Vzz's sign and axis say little.", "The remaining notes are on the crystal's structure and ground state.", "Without a U, the gap in r²SCAN of a compound with moments on an open d shell can be several times too narrow."]}, "run_times": {"this_property": ["r²SCAN single point with electric field gradients (18 atoms, 196 k-points, spin-polarised): 59 s on 16 vCPUs (AMD EPYC).", "r²SCAN single point (18 atoms, 196 k-points, spin-polarised): 73 s on 16 vCPUs (AMD EPYC).", "Together these used 35 vCPU-minutes."]}}